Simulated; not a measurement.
{"material": "amorphous SiO₂/largely crystalline HfO₂ with an oxide layer of 50% B and 50% Pa, at 3.6×10¹⁴ cations/cm²", "family": "thinner and thicker dipole layers between amorphous silica and largely crystalline hafnia", "design": {"dopant": "Pa", "codopant": "B", "share": 50, "cations": 4}, "added_cations_1e14_per_cm2": {"B": 1.81, "Pa": 1.81}, "method": "Learned potentials made this structure. NEP89 quenched the two films, and PET-MAD relaxed them, and then, with every mass set to 25 u, melted the middle of the stack at 5000 K, held it at 3200 K for 4.5 ps, cooled it to 1400 K in 9 ps and then to 100 K, and relaxed it. r²SCAN at 500 eV (PAW, Γ point, dipole correction) then relaxed it for up to 12 steps, towards 0.12 eV/Å. Atoms tagged 0 stayed where the potentials put them, and those tagged 2 moved as one body. The undoped stacks' and crystalline oxides' values were calculated beforehand in the DFT code, with the same PAW files. A threshold shift is the vacuum step of a blank, which is the same stack with a layer of HfO₂, less this stack's. The blank's layer has as many cations as this one. What HSE06 adds to the blank is taken from a blank with eight. No cell was tested for whether bonds still join the silica to the hafnia.", "check_against_measurements": "At this dose the method failed its check. With La, Al and Y, mean shifts from the blank were 0.165 V off, where predicting no shift gives 0.166, though the three came out in the measured order. From the stack with no layer, which wasn't the check's zero, they were 0.05 V off. The measured values were interpolated or scaled from other doses, and the other elements and quantities are unchecked at this one. No measured shift was compared for B. No measured shift was compared for Pa.", "limits": "There is no silicon channel, gate metal or fixed charge, and the layer was put at the interface by hand. The potentials have no explicit long-range electrostatics. PET-MAD's energies favour large dipoles more than r²SCAN's do, so it probably exaggerates differences between layers. The slab's free faces can set its gap. The melt's height is fixed by an assumed volume for each oxide, which the added thickness mostly repeats.", "note": "This is one small glass. Its step scatters from glass to glass by 0.6 to 1.2 V, depending on the layer, so only the mean of many is a prediction. A state's shares are as the DFT code divides it among the atoms, and another division would give other shares.", "zero_of_the_shifts": "The blank only adds HfO₂ to HfO₂, which should shift nothing, yet its vacuum step lies 0.21 ± 0.05 V from that of the stack with no layer, for an unknown cause. So the zero of these shifts is unsure by about that much, and those from the blank were mostly more negative than the measured ones.", "threshold_shift_of_all_cells_V": {"mean": -0.231, "standard_error": 0.065, "cells": 126, "mean_from_the_stack_with_no_layer": -0.014}, "left_out_of_the_mean_because": "the gap was under 0.2 eV", "r2SCAN": {"vacuum_step_hafnia_less_silica_eV": -3.645, "slab_gap_eV": 0.037, "highest_filled_state_shares": {"O": 0.94, "Si": 0.06, "Hf": 0.0, "Pa": 0.0, "B": 0.0}, "lowest_empty_state_shares": {"O": 0.13, "Si": 0.0, "Hf": 0.02, "Pa": 0.84, "B": 0.0}, "threshold_shift_V": 2.113, "largest_force_left_eV_per_angstrom": 0.106, "dopants": {"B": {"effective_coordination_number": 3.32, "oxygen_bond_angstrom": 1.413, "share_of_its_oxygens_on_Si": 0.57, "share_of_its_oxygens_on_Hf": 0.57}, "Pa": {"effective_coordination_number": 4.87, "oxygen_bond_angstrom": 2.16, "share_of_its_oxygens_on_Si": 0.25, "share_of_its_oxygens_on_Hf": 0.75}}, "Si_O_Si_bridges": 41, "oxygens_on_one_Si": 13, "O_O_bonds": 0}, "structure_from_the_learned_potentials": {"cell_angstrom": [10.5, 10.5, 28.0], "elements": "O O O O O O Si O Si Si Si O O O O O Si Si Si O O O O O O Si Si Si O O O Si O O O O Si O O O O Si O O O O Si Si O O Si Si O O Si O O O O O Si Si Si Si O O O Si O O O Si O O Hf O O Hf Hf Hf O O O Hf O O O O Hf O O O Hf O O Hf O O O O Hf O Hf O O Hf O O O O O O Hf Hf Hf O Hf Hf O O O Hf Hf O Hf O O O Hf O Hf O O O O O O O O Hf Hf O O Hf O O O O O O Pa O O Pa B B", "tags": "010001100100101110101101100111011110100001101111011100001100000110101010222211121121122122122121222111221222211122111111122211121211212121222211111111111111", "positions_angstrom": [[2.609, 7.785, 8.287], [5.222, 6.678, 11.496], [5.663, 5.964, 8.504], [4.306, 8.141, 6.339], [8.296, 1.01, 6.176], [4.978, 9.457, 11.766], [9.552, 3.458, 13.765], [8.242, 5.737, 7.499], [5.286, 4.387, 8.438], [8.512, 5.847, 10.8], [10.488, 8.053, 6.453], [6.395, 3.799, 7.429], [6.181, 2.634, 14.498], [2.153, 3.563, 5.719], [5.174, 4.149, 10.065], [1.036, 0.134, 10.218], [4.87, 3.028, 13.615], [8.825, 5.439, 6.013], [1.269, 7.252, 9.065], [3.838, 4.085, 7.776], [3.782, 1.483, 7.854], [3.722, 6.617, 15.933], [0.274, 1.742, 6.009], [7.266, 4.968, 11.412], [2.944, 0.562, 14.595], [6.728, 1.001, 6.506], [0.624, 3.317, 6.253], [2.193, 9.759, 13.984], [7.802, 6.908, 9.769], [9.113, 0.87, 10.771], [6.477, 1.127, 8.134], [5.318, 0.625, 11.722], [4.561, 1.66, 12.748], [6.88, 0.714, 12.059], [5.056, 4.31, 12.646], [6.797, 8.0, 7.523], [0.303, 4.224, 9.307], [1.538, 8.068, 5.935], [9.853, 0.628, 8.203], [2.889, 5.972, 6.264], [6.051, 10.086, 6.082], [1.116, 9.4, 11.261], [0.349, 2.689, 9.969], [4.785, 4.361, 5.359], [4.923, 1.038, 10.254], [1.226, 5.623, 9.372], [4.934, 0.763, 8.641], [10.344, 1.133, 9.712], [9.567, 6.902, 5.715], [9.418, 4.807, 9.944], [8.445, 1.026, 12.23], [5.588, 8.063, 12.197], [9.976, 4.324, 5.683], [4.895, 9.647, 8.403], [7.15, 6.618, 8.316], [6.222, 2.207, 5.522], [10.277, 9.305, 12.132], [1.311, 8.003, 10.49], [7.487, 4.775, 5.25], [0.604, 3.731, 7.807], [3.409, 4.463, 6.242], [5.507, 8.925, 7.085], [6.265, 3.812, 5.808], [5.673, 5.018, 11.347], [2.313, 9.596, 12.379], [0.049, 7.833, 8.105], [10.369, 4.681, 13.193], [2.859, 7.511, 6.703], [9.112, 6.662, 12.02], [9.984, 9.557, 6.104], [8.764, 2.523, 12.721], [9.77, 0.587, 6.596], [8.861, 3.512, 20.736], [1.868, 8.763, 20.743], [7.111, 10.177, 21.221], [3.611, 1.117, 22.75], [0.122, 4.658, 19.067], [5.464, 8.928, 18.508], [1.919, 3.348, 18.628], [5.363, 2.264, 22.324], [5.997, 5.165, 16.394], [4.026, 8.843, 16.795], [3.616, 8.808, 22.701], [9.002, 3.314, 18.531], [0.242, 2.212, 18.131], [1.864, 6.041, 20.933], [7.114, 6.368, 22.746], [7.795, 6.944, 15.303], [7.113, 4.926, 21.22], [1.864, 3.513, 20.739], [1.509, 7.423, 17.926], [5.366, 3.51, 20.737], [3.612, 10.176, 21.225], [7.024, 8.629, 17.004], [8.863, 8.761, 20.74], [7.287, 6.52, 17.201], [0.114, 6.367, 22.748], [5.361, 0.789, 20.936], [7.113, 1.118, 22.746], [10.444, 2.499, 14.755], [0.278, 6.018, 17.339], [1.659, 10.441, 16.898], [8.862, 2.264, 22.321], [3.614, 3.559, 22.695], [3.166, 1.885, 18.206], [1.865, 7.512, 22.326], [1.863, 0.791, 20.935], [0.112, 1.119, 22.748], [3.615, 6.366, 22.746], [6.992, 3.318, 18.726], [5.133, 2.929, 16.835], [5.449, 0.627, 17.871], [0.113, 10.178, 21.224], [3.613, 4.926, 21.22], [1.885, 9.223, 18.472], [9.133, 7.227, 18.059], [5.087, 2.564, 18.809], [3.91, 4.705, 16.372], [9.366, 8.391, 14.13], [8.495, 2.179, 16.816], [8.398, 4.302, 14.635], [5.364, 7.513, 22.322], [1.863, 2.264, 22.324], [0.112, 8.809, 22.699], [7.597, 8.99, 15.01], [3.816, 4.304, 18.872], [8.646, 4.844, 17.29], [8.863, 0.788, 20.933], [8.797, 9.13, 18.405], [5.361, 8.761, 20.737], [7.119, 3.486, 16.037], [7.154, 9.918, 19.194], [5.364, 6.038, 20.931], [3.663, 9.742, 19.185], [7.11, 8.81, 22.696], [9.117, 9.903, 16.515], [7.113, 3.561, 22.698], [5.968, 10.311, 15.139], [0.11, 3.56, 22.695], [0.113, 4.928, 21.221], [8.864, 7.513, 22.325], [8.864, 6.04, 20.934], [0.056, 9.929, 19.06], [9.324, 6.274, 13.995], [6.526, 8.12, 13.427], [5.955, 7.022, 18.588], [2.891, 8.462, 14.703], [3.767, 3.552, 14.721], [1.912, 4.556, 17.017], [8.836, 0.058, 13.553], [4.419, 0.732, 16.09], [0.604, 10.017, 14.32], [0.153, 6.309, 15.475], [10.481, 1.023, 16.21], [3.54, 7.952, 15.814], [9.929, 9.515, 13.462]]}, "structure_after_r2SCAN": {"cell_angstrom": [10.5, 10.5, 28.0], "elements": "O O O O O O Si O Si Si Si O O O O O Si Si Si O O O O O O Si Si Si O O O Si O O O O Si O O O O Si O O O O Si Si O O Si Si O O Si O O O O O Si Si Si Si O O O Si O O O Si O O Hf O O Hf Hf Hf O O O Hf O O O O Hf O O O Hf O O Hf O O O O Hf O Hf O O Hf O O O O O O Hf Hf Hf O Hf Hf O O O Hf Hf O Hf O O O Hf O Hf O O O O O O O O Hf Hf O O Hf O O O O O O Pa O O Pa B B", "tags": "010001100100101110101101100111011110100001101111011100001100000110101010222211121121122122122121222111221222211122111111122211121211212121222211111111111111", "positions_angstrom": [[2.609, 7.785, 8.287], [5.164, 6.49, 11.473], [5.663, 5.964, 8.504], [4.306, 8.141, 6.339], [8.296, 1.01, 6.176], [4.975, 9.284, 11.637], [9.675, 3.168, 13.71], [8.242, 5.737, 7.499], [5.286, 4.387, 8.438], [8.503, 5.723, 10.76], [10.488, 8.053, 6.453], [6.395, 3.799, 7.429], [6.199, 2.363, 14.288], [2.153, 3.563, 5.719], [5.239, 4.043, 10.032], [1.05, 0.08, 10.22], [4.848, 2.747, 13.469], [8.825, 5.439, 6.013], [1.268, 7.202, 9.033], [3.838, 4.085, 7.776], [3.784, 1.495, 7.79], [3.693, 6.254, 15.751], [0.274, 1.742, 6.009], [7.272, 4.896, 11.485], [2.904, 0.265, 14.65], [6.728, 1.001, 6.506], [0.624, 3.317, 6.253], [2.185, 9.496, 13.936], [7.776, 6.839, 9.806], [9.109, 0.692, 10.722], [6.477, 1.127, 8.134], [5.298, 0.445, 11.608], [4.478, 1.369, 12.695], [6.854, 0.543, 12.006], [5.036, 4.079, 12.587], [6.797, 8.0, 7.523], [0.274, 4.161, 9.299], [1.538, 8.068, 5.935], [9.853, 0.628, 8.203], [2.889, 5.972, 6.264], [6.051, 10.086, 6.082], [1.126, 9.309, 11.204], [0.33, 2.627, 9.974], [4.785, 4.361, 5.359], [4.905, 1.003, 10.206], [1.155, 5.588, 9.386], [4.905, 0.771, 8.574], [10.348, 1.072, 9.699], [9.567, 6.902, 5.715], [9.334, 4.67, 9.867], [8.431, 0.782, 12.171], [5.585, 7.897, 12.071], [9.976, 4.324, 5.683], [4.895, 9.647, 8.403], [7.15, 6.618, 8.316], [6.222, 2.207, 5.522], [10.277, 9.142, 12.06], [1.341, 7.912, 10.474], [7.487, 4.775, 5.25], [0.604, 3.731, 7.807], [3.409, 4.463, 6.242], [5.507, 8.925, 7.085], [6.265, 3.812, 5.808], [5.677, 4.867, 11.341], [2.315, 9.48, 12.338], [0.049, 7.833, 8.105], [10.503, 4.382, 13.14], [2.859, 7.511, 6.703], [9.254, 6.444, 11.956], [9.984, 9.557, 6.104], [8.841, 2.237, 12.713], [9.77, 0.587, 6.596], [8.843, 2.775, 20.69], [1.85, 8.026, 20.697], [7.094, 9.44, 21.176], [3.594, 0.38, 22.704], [0.115, 4.097, 18.992], [5.434, 8.354, 18.415], [1.906, 2.838, 18.529], [5.345, 1.527, 22.278], [6.015, 4.774, 16.123], [4.039, 8.458, 16.648], [3.599, 8.072, 22.655], [8.947, 2.868, 18.434], [0.208, 1.726, 17.999], [1.846, 5.304, 20.888], [7.096, 5.631, 22.7], [7.807, 6.592, 15.151], [7.095, 4.19, 21.174], [1.846, 2.777, 20.693], [1.533, 6.908, 17.858], [5.348, 2.773, 20.691], [3.595, 9.439, 21.179], [6.986, 8.157, 16.917], [8.845, 8.024, 20.694], [7.284, 6.075, 17.026], [0.097, 5.631, 22.702], [5.344, 0.053, 20.89], [7.096, 0.382, 22.7], [10.465, 2.205, 14.787], [0.289, 5.534, 17.26], [1.546, 9.917, 16.861], [8.844, 1.528, 22.275], [3.597, 2.822, 22.649], [3.174, 1.466, 17.848], [1.848, 6.776, 22.28], [1.846, 0.054, 20.889], [0.095, 0.382, 22.702], [3.597, 5.629, 22.7], [6.977, 3.114, 18.872], [5.238, 2.574, 16.753], [5.465, 0.242, 17.909], [0.095, 9.441, 21.178], [3.596, 4.19, 21.174], [1.849, 8.705, 18.4], [9.13, 6.75, 17.931], [5.156, 2.154, 18.707], [3.942, 4.352, 16.189], [9.388, 8.102, 14.046], [8.383, 1.777, 16.77], [8.487, 4.022, 14.524], [5.346, 6.776, 22.276], [1.846, 1.527, 22.278], [0.095, 8.072, 22.653], [7.594, 8.649, 14.933], [3.75, 3.716, 19.003], [8.63, 4.397, 17.177], [8.845, 0.051, 20.887], [8.782, 8.627, 18.303], [5.344, 8.025, 20.691], [7.174, 3.117, 15.791], [7.117, 9.268, 19.15], [5.346, 5.302, 20.885], [3.645, 9.154, 19.115], [7.093, 8.073, 22.65], [9.063, 9.503, 16.474], [7.096, 2.824, 22.652], [6.004, 10.02, 15.172], [0.092, 2.824, 22.649], [0.095, 4.192, 21.175], [8.846, 6.776, 22.279], [8.846, 5.303, 20.888], [0.027, 9.324, 19.044], [9.4, 5.977, 13.89], [6.54, 7.962, 13.291], [5.831, 6.453, 18.362], [2.847, 8.14, 14.579], [3.759, 3.212, 14.618], [1.988, 4.144, 16.993], [8.793, -0.224, 13.508], [4.418, 0.357, 16.113], [0.584, 9.741, 14.267], [0.173, 5.962, 15.439], [10.461, 0.58, 16.096], [3.524, 7.598, 15.661], [9.897, 9.251, 13.377]]}, "run_times": ["melt and quench of 2 cells with the learned potential PET-MAD, 64 runs (156 atoms): 2,902 to 4,770 s each on 4 vCPUs (AMD EPYC).", "r²SCAN relaxation, 127 runs (156 atoms): 248 to 3,036 s each on 16 vCPUs (AMD EPYC, Intel Xeon).", "HSE06 single point, 4 runs (156 atoms): 382 to 562 s each on 16 vCPUs (AMD EPYC)."]}